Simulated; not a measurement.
{"material": "amorphous Zr₇₃Hf₂₇ oxynitride with 49% N", "family": "amorphous high-κ oxides", "design": {"base": "Zr", "second": "Hf", "second_percent": 27, "third": null, "third_percent": 0, "fourth": null, "fourth_percent": 0, "nitrogen": 49}, "nominal_atomic_percent": {"Hf": 10.36, "N": 30.2, "O": 31.43, "Zr": 28.01}, "method": "One cell of this glass, which learned potentials quenched from the melt and DFT then relaxed. One cell's values scatter about the glass's. Springs kept the hot anions from pairing. So fast a quench leaves more disorder than a real glass has, and the composition may really crystallise or unmix. VASP then calculated the cells in r²SCAN+rVV10 at one k-point, without spin. A cell counts as relaxed if no force is over 0.15 eV/Å. A learned potential proposes how the ions follow a strain or a field, and directions in which it slides are pinned. That can leave one cell's modulus a fifth too high. The moduli are Voigt's averages, an upper bound. Neighbours are counted within 1.32 times the cation's usual distance to its three nearest anions, and their means are over the cations. The mean bond length averages each kind of bond's median. The formation energy is from the elements' crystals and molecules, whose runs had their own cutoff and k-meshes, with no correction. The electrons' responses are plain r²SCAN's. The spectrum is of independent electrons on a finer mesh, with the empty bands raised by HSE06's shift. Tauc's line is fitted where α is 30,000 to 200,000 per cm, and no gap is given where it ends well below the cells' lowest transitions. The index is at 633 nm, from ε∞ in a finite field, with that spectrum's dispersion.", "check_against_measurements": {"summary": "Against measurements on dense films and bulk glasses of oxides and oxynitrides, this method's mean error, and its root-mean-square error in a change, were: density 1% low and 5% (45 cases); Young's modulus 18% low and 21% (29 cases); index 1% high and 3% (34 cases); dielectric constant κ 3% low and 37% (76 cases); Tauc gap 13% low and 23% (31 cases, and 1 with no value). Over amorphous materials of all sorts, they were 1% high and 2% for 50 bond lengths, and 1% high and 13% for 53 coordination numbers. No formation energy or thermal conductivity was compared.", "properties": {"density": {"bar": "met", "least_change_taken_as_resolved": "12%"}, "Young's modulus": {"bar": "missed, with an error in a change of 21% (23% among films), against a bar of 11% and 64% for predicting no change", "least_change_taken_as_resolved": "26%"}, "refractive index": {"bar": "missed, with an error in a change of 4.1% among films, against a bar of 3.5% and 19% for predicting no change", "least_change_taken_as_resolved": "7%"}, "dielectric constant κ": {"bar": "missed, with an error in a change of 37% (45% among films), against a bar of 15% and 90% for predicting no change", "least_change_taken_as_resolved": "57%"}, "Tauc gap": {"bar": "missed, with an error in a change of 23%, against a bar of 9% and 39% for predicting no change", "least_change_taken_as_resolved": "26%"}, "mean bond length": {"bar": "missed, with an error in a change of 2.7% among films, against a bar of 2% and 22% for predicting no change", "least_change_taken_as_resolved": "4%"}, "mean coordination number": {"bar": "missed, with an error in a change of 13% (15% among films), against a bar of 10% and 69% for predicting no change", "least_change_taken_as_resolved": "17%"}}}, "known_limit": "In the comparison with measurements, five of nine films with much La or Zr had a calculated κ of 1.6 to 1.8 times the measured one, though two of LaLuO₃ had a third too little. So a rise in κ that comes from adding either may not be real.", "atoms_in_the_cell": {"Hf": 10, "N": 30, "O": 31, "Zr": 28}, "density_g_per_cm3": 6.461, "youngs_modulus_gpa": 136.457, "mean_coordination": 5.842, "mean_bond_length_angstrom": 2.145, "formation_energy_ev_per_atom": -2.619, "static_dielectric_constant": 27.223, "refractive_index": 2.541, "tauc_gap_ev": 3.048, "bulk_modulus_gpa": 130.614, "shear_modulus_gpa": 51.459, "electronic_dielectric_constant": 5.976, "hse06_gap_between_levels_at_gamma_ev": 3.003, "failures": [], "structure_from_the_learned_potential": {"cubic_cell_side_angstrom": 11.036, "positions_angstrom": {"Hf": [[10.657, 2.5, 9.466], [4.826, 0.696, 0.793], [7.961, 1.243, 0.2], [10.139, 3.57, 6.329], [2.223, 7.7, 7.937], [2.804, 3.247, 0.399], [7.105, 3.909, 9.892], [9.132, 9.612, 1.446], [1.779, 5.866, 5.396], [7.902, 0.927, 7.465]], "N": [[6.743, 2.535, 7.927], [1.2, 3.86, 5.464], [9.148, 8.637, 10.424], [9.86, 7.599, 1.619], [1.702, 7.495, 1.307], [9.647, 1.95, 7.632], [7.839, 10.983, 9.236], [0.009, 9.974, 2.247], [9.865, 0.281, 0.221], [8.497, 7.678, 6.563], [2.562, 5.728, 7.465], [5.935, 5.12, 2.942], [7.848, 1.93, 2.154], [6.062, 2.133, 10.593], [10.442, 1.898, 5.153], [3.202, 3.511, 9.306], [9.482, 4.377, 3.804], [0.49, 1.642, 2.58], [6.841, 2.737, 4.648], [6.207, 8.514, 8.176], [8.506, 10.355, 3.507], [3.434, 5.938, 4.27], [0.141, 7.757, 8.491], [3.826, 5.18, 0.516], [4.562, 7.675, 2.136], [5.814, 5.224, 8.952], [1.538, 9.764, 10.506], [3.143, 7.508, 9.694], [0.208, 3.988, 8.218], [7.521, 4.857, 0.727]], "O": [[7.255, 10.446, 0.809], [9.978, 8.035, 4.528], [3.458, 1.118, 10.299], [6.006, 5.864, 6.073], [8.393, 5.825, 9.136], [0.826, 6.043, 3.564], [2.376, 8.911, 3.701], [6.838, 7.494, 0.154], [10.652, 5.939, 6.312], [1.031, 2.289, 10.934], [3.857, 2.18, 1.618], [1.977, 1.484, 7.336], [8.358, 4.688, 6.486], [3.288, 10.399, 1.594], [9.707, 10.266, 7.233], [1.314, 7.836, 5.865], [0.348, 0.614, 8.988], [1.732, 4.136, 1.967], [4.015, 10.606, 5.08], [5.479, 0.119, 2.727], [4.337, 3.136, 6.871], [10.627, 5.965, 10.497], [4.919, 9.858, 10.668], [0.38, 10.357, 5.198], [5.744, 8.708, 4.745], [3.671, 8.556, 6.717], [8.879, 2.879, 10.239], [1.548, 9.864, 7.482], [4.4, 0.151, 8.008], [7.023, 10.742, 5.971], [7.6, 7.095, 3.916]], "Zr": [[0.812, 0.378, 0.98], [5.355, 6.568, 4.206], [0.397, 8.031, 2.951], [5.268, 9.779, 6.794], [2.342, 11.005, 9.025], [2.311, 3.563, 7.33], [0.371, 7.881, 10.792], [3.85, 5.489, 9.379], [10.413, 0.396, 3.728], [0.142, 0.73, 6.781], [9.058, 6.092, 4.94], [3.326, 8.608, 0.391], [6.758, 9.251, 10.075], [0.387, 3.501, 3.498], [7.638, 3.877, 2.826], [2.336, 9.679, 5.53], [10.328, 5.848, 8.454], [6.969, 6.678, 7.724], [7.03, 0.923, 3.715], [9.785, 10.245, 9.405], [4.296, 9.544, 3.217], [5.671, 5.988, 1.13], [6.241, 3.733, 6.289], [2.697, 5.929, 2.307], [10.46, 8.446, 6.578], [4.775, 2.111, 8.742], [7.833, 8.886, 4.839], [8.706, 6.543, 0.216]]}}, "structure_relaxed_by_dft": {"cubic_cell_side_angstrom": 11.054, "positions_angstrom": {"Hf": [[10.672, 2.506, 9.479], [4.843, 0.689, 0.796], [7.972, 1.249, 0.189], [10.143, 3.585, 6.323], [2.238, 7.723, 7.961], [2.799, 3.232, 0.406], [7.123, 3.916, 9.896], [9.128, 9.632, 1.465], [1.774, 5.889, 5.412], [7.935, 0.93, 7.469]], "N": [[6.771, 2.547, 7.939], [1.184, 3.869, 5.471], [9.153, 8.645, 10.448], [9.877, 7.614, 1.629], [1.706, 7.515, 1.307], [9.675, 1.964, 7.633], [7.861, 11.014, 9.251], [11.049, 9.984, 2.244], [9.877, 0.265, 0.223], [8.515, 7.687, 6.584], [2.567, 5.746, 7.473], [5.961, 5.146, 2.961], [7.837, 1.936, 2.155], [6.084, 2.139, 10.595], [10.435, 1.888, 5.156], [3.202, 3.511, 9.308], [9.501, 4.376, 3.825], [0.491, 1.652, 2.576], [6.905, 2.744, 4.668], [6.219, 8.537, 8.19], [8.514, 10.37, 3.507], [3.435, 5.96, 4.277], [0.148, 7.782, 8.515], [3.835, 5.171, 0.518], [4.561, 7.669, 2.144], [5.818, 5.232, 8.981], [1.55, 9.775, 10.498], [3.181, 7.503, 9.709], [0.192, 3.996, 8.227], [7.528, 4.859, 0.72]], "O": [[7.246, 10.478, 0.799], [10.001, 8.051, 4.552], [3.476, 1.136, 10.31], [5.999, 5.876, 6.103], [8.409, 5.824, 9.153], [0.84, 6.062, 3.567], [2.389, 8.914, 3.711], [6.847, 7.509, 0.173], [10.669, 5.944, 6.321], [1.028, 2.281, 10.942], [3.867, 2.175, 1.62], [1.961, 1.498, 7.34], [8.366, 4.701, 6.482], [3.286, 10.42, 1.596], [9.717, 10.285, 7.246], [1.321, 7.852, 5.894], [0.338, 0.611, 9.002], [1.742, 4.147, 1.958], [4.025, 10.622, 5.072], [5.489, 0.116, 2.719], [4.35, 3.127, 6.878], [10.652, 5.975, 10.511], [4.92, 9.881, 10.679], [0.396, 10.391, 5.197], [5.749, 8.717, 4.76], [3.673, 8.587, 6.735], [8.901, 2.888, 10.27], [1.544, 9.887, 7.489], [4.411, 0.155, 8.012], [7.039, 10.772, 5.974], [7.618, 7.119, 3.939]], "Zr": [[0.822, 0.363, 0.997], [5.353, 6.586, 4.237], [0.403, 8.045, 2.951], [5.275, 9.802, 6.798], [2.334, 11.042, 9.034], [2.33, 3.577, 7.335], [0.354, 7.887, 10.821], [3.863, 5.491, 9.415], [10.432, 0.413, 3.745], [0.147, 0.712, 6.798], [9.08, 6.112, 4.936], [3.321, 8.633, 0.369], [6.764, 9.262, 10.099], [0.406, 3.513, 3.496], [7.656, 3.874, 2.85], [2.344, 9.7, 5.535], [10.353, 5.851, 8.471], [6.977, 6.695, 7.744], [7.036, 0.912, 3.719], [9.79, 10.256, 9.425], [4.301, 9.561, 3.214], [5.682, 5.98, 1.141], [6.26, 3.736, 6.292], [2.713, 5.946, 2.31], [10.484, 8.454, 6.606], [4.785, 2.105, 8.755], [7.852, 8.905, 4.859], [8.714, 6.546, 0.229]]}}, "run_times": ["melt and quench on the learned potential PET-MAD-S 1.6 (with VASP's single points, to correct its pressure), 6 runs (99 to 102 atoms): 6,578 to 12,658 s each on 4 vCPUs (AMD EPYC).", "r²SCAN+rVV10 relaxation in VASP, 6 runs (99 to 102 atoms): 393 to 1,436 s each on 16 vCPUs (AMD EPYC, Intel Xeon).", "r²SCAN response to a field in VASP, 4 runs (99 atoms): 1,795 to 3,531 s each on 16 vCPUs (AMD EPYC, Intel Xeon).", "r²SCAN+rVV10 force constants in VASP, 4 runs (99 atoms): 478 to 1,552 s each on 16 vCPUs (AMD EPYC, Intel Xeon).", "r²SCAN+rVV10 elastic constants in VASP, 6 runs (99 to 102 atoms): 766 to 1,424 s each on 16 vCPUs (AMD EPYC, Intel Xeon).", "HSE06 levels in VASP, 4 runs (99 atoms): 187 to 351 s each on 16 vCPUs (AMD EPYC, Intel Xeon).", "r²SCAN optical spectrum in VASP, 4 runs (99 atoms): 630 to 1,119 s each on 16 vCPUs (AMD EPYC, Intel Xeon)."]}